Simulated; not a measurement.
{"formula": "Mg2Rh9Ir", "space_group": "P4/mmm", "property": "optical response and colour of a metal", "method": {"name": "r²SCAN", "program": "dft", "known_error": "In our tests on 21 metals, its reflectance near 633 nm missed the measured one by 4 percentage points in the median, but by 19 to 28 in copper, TiN and AuAl₂, and in an earlier test by 38 in VN."}, "notes": ["The spectrum is that of independent particles, without local fields or spin–orbit coupling. The free electrons' damping isn't calculated, but taken as 0.1 eV. The transitions between bands are smeared by 0.1 eV, and their lifetimes, which would smooth peaks and dips, are left out.", "A reflectance is a flat surface's at normal incidence, and the colour is that of its mirror reflection in daylight. They and ε are means over polarisations. The film is free-standing and has that mean ε, and the sunlight is AM1.5G. The sphere is far smaller than the wavelength, and a value for a range is a mean over photon energy.", "The lowest plasmon is taken as the first energy at which ε₁ rises through zero with an ε₂ under 2, or under 5 if that zero is sharp. The strongest peak of energy loss can lie far higher. Over 8 eV ε₁ often grazes zero, so the plasmon can be many eV wide, and another zero could have counted. Its energy hasn't been tested against measurement."], "structure": {"cell": {"a": 3.818, "c": 11.603}, "sites": [["Mg", "2g", 0, 0, 0.334], ["Rh", "1c", 0.5, 0.5, 0], ["Rh", "2e", 0, 0.5, 0.5], ["Rh", "2h", 0.5, 0.5, 0.3309], ["Rh", "4i", 0, 0.5, 0.161], ["Ir", "1a", 0, 0, 0]], "relaxed_in": "r²SCAN", "starting_structure": "a calculated one from the Alexandria database"}, "values": {"unscreened_plasma_energy_of_free_electrons_eV": 4.85, "least_unscreened_plasma_energy_over_polarisations_eV": 3.69, "polarisation_of_plasmon_and_onset": "across c", "lowest_plasmon_eV": 22.29, "interband_onset_eV": null, "reflectance_percent": {"450 nm": 71, "550 nm": 76, "633 nm": 79, "650 nm": 79}, "permittivity_at_633_nm": {"ε1": -29, "ε2": 31}, "interband_ε2": {"0.5 eV": 181, "0.75 eV": 108, "1 eV": 84, "1.25 eV": 68, "1.5 eV": 50, "2 eV": 29, "3 eV": 15, "5 eV": 5.1}, "plasmonic_quality_−ε1/ε2_at_633_nm": 0.93, "colour_CIELAB": {"L*": 90, "a*": 1, "b*": 4, "C*": 4}, "sunlight_absorbed_by_an_opaque_piece_percent": 22, "daylight_through_a_10_nm_film_percent": 14, "width_of_hyperbolic_range_eV": 0.0, "absorption_of_a_small_sphere_in_water_um2_per_um3": {"400 to 700 nm": 8.8, "700 to 1350 nm": 1.9}, "mean_interband_ε2_from_800_to_2500_nm": 90}, "ground_state": {"method": "r²SCAN", "program": "dft", "energy_above_hull_meV_per_atom": 64, "magnetic_order": "none"}, "notes_on_the_results": {"notes": ["The free electrons' plasma energy is 4.85 eV (5.3 across c and 3.7 along c). The plasmon is given for light polarised across c, where the crystal conducts best. That polarisation's ε₁ first rises through zero at 8.52 eV, but with an ε₂ of 2.1 that is too damped to count as a plasmon. With such a loss a zero counts only if its width is under a fifth of its energy, and this one's width is 4.17 eV. The lowest zero that is sharp, or has little loss, is the plasmon at 22.29 eV.", "For light polarised across c, the ε₂ of the transitions between bands is already over 1 at 0.3 eV, the lowest energy that is looked at, so no onset is given. A clear window, in which it stays under 1 just above the plasmon, is looked for only where the plasmon lies under 5 eV.", "At 633 nm, depending on the polarisation, it reflects 80% across c and 77% along c, a contrast of 3 points.", "The absorption of a small sphere of it in water has no strong, clear peak between 0.5 and 5 eV, but rises to 95 μm² per μm³ by 5 eV. The sphere's plasmon needs ε₁ near −3.5 and a small ε₂."]}, "run_times": {"this_property": ["r²SCAN single point with independent-particle optics (12 atoms, 384 k-points, 192-point k-mesh for the optics, 201 bands, k·p interpolation between the k-points): 3.4 min on 4 vCPUs (Intel Xeon)."]}}